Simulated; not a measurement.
{"formula": "C20H16Cl4", "space_group": "P-1", "property": "refractive index and optical absorption", "method": {"name": "r²SCAN+rVV10 by independent particles, moved to HSE06's gap, without excitons, local fields, phonons or spin–orbit coupling", "program": "dft", "known_error": "In our tests on three crystals of molecules or rare-gas atoms the refractive index was 6 to 9% too high, partly because their relaxed cells are denser than the measured ones."}, "notes": ["Local fields, which are strong in a molecule or a molecular ion, would lower the index most along its bonds, and can halve the birefringence.", "The onsets rest on HSE06's gap, which is too narrow in such crystals, and leave out excitons, which lower a real edge and so take back much of that error, or reverse it. In our two tests, that gap lay 0.3 and 0.4 eV above the measured edge of absorption.", "Coordinates of k are in the reciprocal axes of the conventional cell.", "The remaining notes are on the crystal's structure and ground state.", "In a crystal of molecules, the gap in r²SCAN+rVV10 was typically 35 to 45% narrower than by G₀W₀ in our tests."], "structure": {"cell": {"a": 6.946, "b": 8.674, "c": 14.86, "alpha": 73.01, "beta": 77.62, "gamma": 70.17}, "sites": [["C", "2i", 0.0035, 0.0548, 0.253], ["C", "2i", 0.0651, 0.0593, 0.3452], ["C", "2i", 0.088, 0.7689, 0.8109], ["C", "2i", 0.0877, 0.6227, 0.7729], ["C", "2i", 0.1158, 0.8216, 0.6059], ["C", "2i", 0.1329, 0.4058, 0.2129], ["C", "2i", 0.1835, 0.5546, 0.3268], ["C", "2i", 0.196, 0.6439, 0.6707], ["C", "2i", 0.1937, 0.4074, 0.3038], ["C", "2i", 0.2428, 0.5458, 0.4124], ["C", "2i", 0.2632, 0.2509, 0.3665], ["C", "2i", 0.2797, 0.0964, 0.3346], ["C", "2i", 0.303, 0.2737, 0.1712], ["C", "2i", 0.3094, 0.3905, 0.4754], ["C", "2i", 0.3184, 0.2433, 0.4527], ["C", "2i", 0.3713, 0.9785, 0.8963], ["C", "2i", 0.3797, 0.2981, 0.0754], ["C", "2i", 0.3821, 0.1182, 0.2334], ["C", "2i", 0.4544, 0.8252, 0.9588], ["C", "2i", 0.4593, 0.0073, 0.8012], ["H", "2i", 0.0077, 0.7607, 0.8831], ["H", "2i", 0.0729, 0.8126, 0.5416], ["H", "2i", 0.0875, 0.9323, 0.3912], ["H", "2i", 0.1125, 0.013, 0.7257], ["H", "2i", 0.1225, 0.5283, 0.1636], ["H", "2i", 0.1338, 0.9792, 0.2133], ["H", "2i", 0.1295, 0.6757, 0.2777], ["H", "2i", 0.1822, 0.5064, 0.8147], ["H", "2i", 0.1849, 0.5485, 0.6394], ["H", "2i", 0.2493, 0.752, 0.8157], ["H", "2i", 0.2406, 0.8805, 0.583], ["H", "2i", 0.2387, 0.66, 0.4297], ["H", "2i", 0.3599, 0.6177, 0.6746], ["H", "2i", 0.3573, 0.3837, 0.5415], ["H", "2i", 0.3699, 0.122, 0.5021], ["H", "2i", 0.3779, -0.0132, 0.3789], ["Cl", "2i", 0.1673, 0.1314, 0.9359], ["Cl", "2i", 0.2644, 0.4795, 0.9965], ["Cl", "2i", 0.3574, 0.7891, 0.0768], ["Cl", "2i", 0.3734, 0.205, 0.7272]], "relaxed_in": "r²SCAN+rVV10", "starting_structure": "a measured one from the Crystallography Open Database"}, "values": {"refractive_index_at_long_wavelengths": 1.83, "electronic_permittivity": 3.34, "refractive_index_at_589_nm": 1.87, "refractive_index_at_589_nm_by_polarisation": {"at 15° from a": 1.7, "at 35° from c": 1.93, "at 53° from b": 1.98}, "birefringence_at_long_wavelengths": 0.248, "birefringence_at_589_nm": 0.279, "abbe_number": 25, "onset_of_direct_absorption_at_1_per_μm_eV": 4.75, "onset_above_band_gap_eV": 0.03, "onset_of_direct_absorption_at_10_per_μm_eV": 4.81, "direct_absorption_at_589_nm_per_μm": 0, "efficiency_of_an_ideal_solar_cell_0.5_μm_thick_by_direct_absorption_percent": 0.0}, "ground_state": {"method": "r²SCAN+rVV10", "program": "dft", "energy_above_hull_meV_per_atom": 162, "magnetic_order": "none"}, "notes_on_the_results": {"notes": ["Every transition is moved up by 0.77 eV, which makes the least direct gap 4.74 eV, as in HSE06. That is also its band gap, to within 0.02 eV.", "The transition across r²SCAN+rVV10's least direct gap, at the zone-boundary point k = (0.5, 0, 0), is forbidden or nearly so: its Kane energy 2|p|²/m is under 0.01 eV. The first transition at that point whose mean Kane energy is 1 eV or more lies 0.20 eV higher. But absorption is strong just above that gap, so the transition across the least direct gap doesn't describe the edge.", "Some polarisation reaches 1 per μm at 4.74 eV, and at 4.83 eV all of them do, a spread of 0.09 eV. The first polarisation lies at 49° from c and the last at 23° from a, 88° apart.", "Up to 12 eV, the mean ε₂, smoothed by 0.1 eV, has peaks of 5.1 at 5.0 eV, 4.1 at 6.0 eV and 1.1 at 7.7 eV."]}, "run_times": {"this_property": ["HSE06 single point with band energies (80 atoms, 8 k-points, bands at 5 k-points): 49 s on 32 vCPUs (Intel Xeon).", "r²SCAN+rVV10 single point with independent-particle optics (80 atoms, 24 k-points, 12-point k-mesh for the optics, 317 bands, k·p interpolation between the k-points): 96 s on 16 vCPUs (Intel Xeon).", "r²SCAN+rVV10 single point with independent-particle optics (80 atoms, 24 k-points, 1 k-point for the optics, 121 empty bands): 89 s on 16 vCPUs (Intel Xeon).", "Together these used 75 vCPU-minutes."]}}